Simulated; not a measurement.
{"formula": "CsRb2Ag3Sb2", "space_group": "R-3m", "property": "relaxed structure and formation energy", "method": {"name": "r²SCAN+rVV10", "program": "dft"}, "notes": ["A learned potential took the relaxation's first steps, and DFT finished it. No distortion of lower symmetry was looked for, except any that an order of spins or orbitals brings, so the crystal may be unstable against one.", "The values with spin–orbit coupling rest on a further run, with no atom moved. All the others leave it out.", "The hull is built from a list of measured and predicted phases of these elements, in the same method. Most of those were relaxed by a learned potential and then loosely by DFT, which in a few left the potential's cell as it was.", "In our tests the cohesive energies of 22 transition metals missed by 0.4 eV per atom on average, and a compound carries its elements' errors in proportion.", "The formation energy is relative to bcc Cs, bcc Rb, fcc Ag and rhombohedral Sb.", "Our list of phases has no other structure of this formula, so none was compared.", "The gap in r²SCAN+rVV10 is typically 20 to 30% too narrow, by our tests."], "values": {"formation_energy_eV_per_atom": -0.416, "energy_above_hull_meV_per_atom": 0, "cohesive_energy_eV_per_atom": 2.61, "band_gap_eV": 1.38, "gap_is_direct": false, "least_direct_gap_eV": 1.55, "density_g_per_cm3": 5.38, "volume_Å3_per_atom": 33.61, "magnetic_order": "none", "formation_energy_with_spin_orbit_eV_per_atom": -0.415, "band_gap_with_spin_orbit_eV": 1.36, "least_direct_gap_with_spin_orbit_eV": 1.43, "dimensions_of_bonding": 3, "is_polar": false, "nearest_neighbours_Å": {"Ag–Sb": 2.7, "Rb–Sb": 3.68, "Cs–Sb": 4.11}, "neighbours": {"Cs": "6 Sb at 4.11 Å, 6 Rb at 4.12 Å and 6 Ag at 4.24 Å", "Rb": "4 Sb (3 at 3.68 and 1 at 3.69 Å), 6 Ag at 3.75 Å, 1 Rb at 3.95 Å and 3 Cs at 4.12 Å", "Ag": "2 Sb at 2.70 Å (180° apart), 4 Ag at 3.19 Å, 4 Rb at 3.75 Å and 2 Cs at 4.24 Å", "Sb": "3 Ag at 2.70 Å, 4 Rb (3 at 3.68 and 1 at 3.69 Å) and 3 Cs at 4.11 Å"}, "lowest_mixture_of_other_formulas": [{"formula": "Rb3Ag3Sb2", "space_group": "R-3m", "share_of_atoms": 0.667, "formation_energy_eV_per_atom": -0.391, "structure_is_by_analogy": true}, {"formula": "Cs3Ag3Sb2", "space_group": "R-3m", "share_of_atoms": 0.333, "formation_energy_eV_per_atom": -0.42, "structure_is_from": "OQMD"}], "energy_above_that_mixture_meV_per_atom": -15}, "structure": {"cell": {"a": 6.372, "c": 22.941}, "sites": [["Cs", "3a", 0, 0, 0], ["Rb", "6c", 0, 0, 0.4139], ["Ag", "9d", 0.5, 0, 0.5], ["Sb", "6c", 0, 0, 0.2531]], "relaxed_in": "r²SCAN+rVV10", "before_relaxation": {"source": "a calculated one from the Open Quantum Materials Database", "space_group": "R-3m", "cell": {"a": 6.522, "c": 23.043}, "sites": [["Cs", "3a", 0, 0, 0], ["Rb", "6c", 0, 0, 0.413], ["Ag", "9d", 0.5, 0, 0.5], ["Sb", "6c", 0, 0, 0.2521]]}}, "notes_on_the_results": {"notes": ["The relaxed crystal is itself among the listed phases, one from OQMD.", "No moments survive from a start with parallel spins.", "The band gap is indirect, from a point near k = (0.14, 0.43, 1) to the zone-boundary point k = (0, 0, 1.5). The least direct gap lies at the zone-boundary point k = (0, 0, 1.5). Here k is in the reciprocal axes of the conventional cell."], "on_the_method": {"known_error": "On compounds with a large volume per atom in our tests, it missed measured formation enthalpies by 0.06 eV per atom and volumes by 1.7% on average. Its competing phases and elements may have used any of our builds. Put on one zero, their energies agreed within 0.13 meV per atom in nine of ten, but about one magnetic run in fifty ended in another state."}}, "run_times": {"relaxation_and_ground_state": ["The learned potential PET-MAD, first guess at the structure, which DFT may not use (8 atoms): 11 s on 4 vCPUs (Intel Xeon).", "r²SCAN+rVV10 single point, 3 runs (8 atoms): from 6 s (25 k-points) to 13 s (196 k-points) on 4 vCPUs, summing to 30 s.", "r²SCAN+rVV10 relaxation (8 atoms, 36 k-points, 5 steps): 12 s on 4 vCPUs (Intel Xeon).", "r²SCAN+rVV10 single point with band energies, 2 runs (8 atoms, 36 k-points): 10 s (bands at 35 k-points) and 47 s (bands at 49 k-points) on 4 vCPUs.", "r²SCAN+rVV10+SOC single point with band energies (8 atoms, 25 k-points, bands at 9 k-points): 6 s on 16 vCPUs (AMD EPYC).", "Together these used 8.9 vCPU-minutes."]}}